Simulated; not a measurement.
{"formula": "Sc4NiAu3", "space_group": "P4/mmm", "property": "electric field gradients and quadrupole couplings", "method": {"name": "r²SCAN", "program": "our DFT code", "known_error": "These runs use's own PAW data, which differ from the ground state's."}, "notes": ["The gradients are for atoms at rest. Vzz is the tensor's principal value of largest size. A coupling is the size of eQVzz/h, for the isotope's tabulated quadrupole moment Q (Stone, IAEA, INDC(NDS)-0833, 2021). A site's number counts its element's sites in the structure's order.", "Spin–orbit coupling is left out, which can move the gradients at and beside Au. In our tests it moved some heavy elements' by next to nothing, and Bi's in Bi₂Se₃ by over half."], "caution": "Some of these results are doubtful; see the notes after them.", "structure": {"cell": {"a": 3.303, "c": 13.523}, "sites": [["Sc", "2g", 0, 0, 0.1118], ["Sc", "2g", 0, 0, 0.3705], ["Ni", "1c", 0.5, 0.5, 0], ["Au", "1d", 0.5, 0.5, 0.5], ["Au", "2h", 0.5, 0.5, 0.2415]], "relaxed_in": "r²SCAN", "starting_structure": "a calculated one from the Alexandria database"}, "values": {"sites": {"Sc1": {"Vzz_1e21_V_per_m2": 0.37, "asymmetry": 0.0, "isotope": "45Sc", "quadrupole_coupling_size_MHz": 1.95, "highest_NQR_line_MHz": 0.418}, "Sc2": {"Vzz_1e21_V_per_m2": -0.02}, "Ni": {"Vzz_1e21_V_per_m2": 0.53, "asymmetry": 0.0, "isotope": "61Ni", "quadrupole_coupling_size_MHz": 2.08, "highest_NQR_line_MHz": 1.04}, "Au1": {"Vzz_1e21_V_per_m2": -1.28, "asymmetry": 0.0, "Vzz_axis": "along c", "isotope": "197Au", "quadrupole_coupling_size_MHz": 16.9, "highest_NQR_line_MHz": 8.44}, "Au2": {"Vzz_1e21_V_per_m2": -4.41, "asymmetry": 0.0, "Vzz_axis": "along c", "isotope": "197Au", "quadrupole_coupling_size_MHz": 58.3, "highest_NQR_line_MHz": 29.2}}}, "ground_state": {"method": "r²SCAN", "program": "our DFT code", "energy_above_hull_meV_per_atom": 17, "magnetic_order": "none"}, "notes_on_the_results": {"notes": ["At Au1, a coarser mesh of k-points changes the gradient by 23%.", "At Au2, a coarser mesh of k-points changes the gradient by 8%.", "By Löwdin's projections in our DFT code, Au1's d orbitals hold 9.60 electrons, and dxy + dx²−y² − (dxz + dyz)/2 − dz² is +0.01, with z along the axis of Vzz; Au2's d orbitals hold 9.60 electrons, and dxy + dx²−y² − (dxz + dyz)/2 − dz² is +0.01, with z along the axis of Vzz. These counts move charge from anions to cations, so they compare only between sites with like neighbours, and to about 0.03 electron. A positive imbalance makes Vzz more positive, but uneven p orbitals, which aren't counted, often outweigh it.", "The gradient at Au1 and Au2 is less sure than the known error says. Those of linear gold(I) were 11 to 38% too small, and those of square-planar gold(III) up to 1.9 mm/s off, most of all where the measured one is near zero.", "The gradient at Ni is less sure than the known error says. In our repeats of gradients over 0.3 × 10²¹ V/m² that passed our other checks, our DFT code's and VASP's sizes differed by over a quarter at 17 of 48 sites of Ni, against 4% of the sites of most other elements.", "At Sc1, Sc2 and Ni, a coarser mesh of k-points may change the gradient by up to a quarter, or by 0.04 × 10²¹ V/m² where it is small.", "At Sc2 the asymmetry comes out as 0.00, and 45Sc's coupling and highest NQR line as 0.119 and 0.025 MHz. Only Vzz is given as a value, and it shows only that the gradient is near zero, since in a metal so small a one may be mostly the k-mesh's noise."]}, "run_times": {"this_property": ["Our DFT code, r²SCAN single point with electric field gradients (8 atoms, 2,592 k-points): 72 s on 4 vCPUs (Intel Xeon).", "Our DFT code, r²SCAN single point with electric field gradients on a coarser k-mesh as a check (8 atoms, 1,350 k-points): 67 s on 4 vCPUs (Intel Xeon).", "Our DFT code, r²SCAN single point (8 atoms, 676 k-points): 34 s on 4 vCPUs (AMD EPYC).", "Together these used 12 vCPU-minutes."]}}